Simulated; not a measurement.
{"formula": "La5Ni2Cu", "space_group": "I4/mcm", "property": "orbital make-up of the electronic states", "method": {"name": "r²SCAN, with Löwdin's projections of the states", "program": "our DFT code", "known_error": "In our tests on 61 crystals, our DFT code and VASP agreed within 0.05 eV on a centre and 1 point on a share nine times in ten, but another choice of orbitals often changes a share by 10 to 60% of itself, and typically moves a centre by 0.1 eV, or by 0.3 for an early metal's d and 0.7 for a metal's p."}, "notes": ["Our DFT code projects the states on free atoms' orbitals, made orthogonal by Löwdin's method, and our own script averages over energy, so counts and shares are approximate.", "A shell's centre is the mean energy of the middle 80% of its filled states, over all its element's atoms, and its marks are the means around their 10% and 90% points. Its count includes its share of the bonds, so a formally empty shell has one too.", "Energies are from the Fermi level, and states are counted down to −12 eV, or −17 for La 5d. A shell may have gaps between its marks, so its centre is a mean and needn't be a level. Weight in a distant band can pull a mark far out, and the centre too.", "Densities of states are of both spins, and are converged to about 5%, except beside narrow peaks and in dips. Those at the Fermi level are averaged over about 0.1 eV, so beside a steep edge they take in its tail.", "The rest of the states lies in shells that aren't named, such as most elements' outer s, or in no orbital, as between the atoms. Most metals' empty p shells aren't projected on, so their neighbours' counts and shares take in part of that weight.", "The d shell of La is wide enough to take in part of the neighbours' states, so its weight in the filled states and at the Fermi level can be too high.", "The f shell of La is empty in the free atom, so its count is mixed in from other states, and its weight in the filled states and at the Fermi level depends much on the projection."], "caution": "The crystal's structure or ground state is in some doubt; see the notes after the results.", "structure": {"cell": {"a": 8.028, "c": 13.067}, "sites": [["La", "4c", 0, 0, 0], ["La", "16l", 0.1615, 0.6615, 0.1408], ["Ni", "8h", 0.383, 0.883, 0], ["Cu", "4a", 0, 0, 0.25]], "relaxed_in": "r²SCAN", "starting_structure": "a calculated one from the Alexandria database"}, "values": {"filled_shells": {"La 5d": {"electrons_per_atom": 2.4, "centre_eV": -1.53, "lower_mark_eV": -3.4, "upper_mark_eV": -0.2}, "La 4f": {"electrons_per_atom": 0.2, "centre_eV": -1.28, "lower_mark_eV": -2.8, "upper_mark_eV": -0.2}, "Ni 3d": {"electrons_per_atom": 8.8, "centre_eV": -1.96, "lower_mark_eV": -2.5, "upper_mark_eV": -1.3}, "Cu 3d": {"electrons_per_atom": 9.7, "centre_eV": -2.85, "lower_mark_eV": -3.0, "upper_mark_eV": -2.6}}, "states_at_the_fermi_level_per_eV_per_atom": 0.87, "mean_states_per_eV_per_atom_in_ranges_from_the_fermi_level": {"−1.5 to 0 eV": 0.9, "−0.3 to 0 eV": 1.09, "0 to 0.3 eV": 0.96, "0 to 1.5 eV": 1.33}, "shares_at_the_fermi_level_percent": {"La 5d": 69, "Ni 3d": 9, "La 4f": 7, "Cu 3d": 1, "the rest": 14}, "states_at_the_fermi_level_per_eV_per_atom_of_its_element": {"La 5d": 0.96, "La 4f": 0.1, "Ni 3d": 0.3, "Cu 3d": 0.094}}, "ground_state": {"method": "r²SCAN", "program": "our DFT code", "energy_above_hull_meV_per_atom": 55, "magnetic_order": "ferromagnetic"}, "notes_on_the_results": {"notes": ["Within 1.5 eV of the Fermi level the density of states, per eV and atom and averaged over about 0.1 eV, is highest (1.74) at +0.90 eV. Within 1.5 eV of the Fermi level it is lowest (0.55) at −1.30 eV.", "The remaining notes are on the crystal's structure and ground state.", "DFT often gives a metal weak moments that the real one lacks, so this one's may not be real."]}, "run_times": {"this_property": ["Our DFT code, r²SCAN single point with density of states (16 atoms, 6×6×6 k-mesh, 10×10×10 k-mesh for the density of states, spin-polarised): 3.1 min on 16 vCPUs (Intel Xeon)."]}}